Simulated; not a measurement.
{"formula": "C12H8S4", "space_group": "P-1", "property": "Bader charges", "method": {"name": "r²SCAN+rVV10, with Bader's analysis of the density", "program": "our DFT code", "known_error": "In our tests on over 100 crystals, our DFT code's and VASP's mean charges of an element differed by 0.01 e in the median, and by about 0.3 e at most, in perchlorates, where our DFT code's match a calculation with all the electrons."}, "notes": ["Sites are numbered by element in the order of the structure's list, and are given only where an element's atoms differ by 0.05 e or more.", "A Bader charge is not an oxidation state: in a salt it's usually smaller, and in an alloy it also counts how the atoms share the space.", "Our own script averages the atoms' charges, and gives any maximum of the density on a bond between two like atoms of a non-metal or metalloid to those atoms.", "The remaining notes are on the crystal's structure and ground state.", "In a crystal of molecules, the gap in r²SCAN+rVV10 was typically 35 to 45% narrower than by G₀W₀ in our tests."], "values": {"mean_charges_e": {"C": -0.06, "H": 0.07, "S": 0.04}, "charges_of_unlike_sites_e": {"C1": -0.03, "C2": -0.02, "C3": -0.02, "C4": -0.14, "C5": -0.02, "C6": -0.14}, "mean_basin_volumes_Å3": {"C": 10.5, "H": 6.4, "S": 25.0}}, "structure": {"cell": {"a": 6.984, "b": 7.218, "c": 7.171, "alpha": 113.6, "beta": 95.82, "gamma": 116.98}, "sites": [["C", "2i", 0.0437, 0.1347, 0.3277], ["C", "2i", 0.0969, 0.3129, 0.5354], ["C", "2i", 0.1967, 0.065, 0.282], ["C", "2i", 0.3021, 0.4222, 0.6993], ["C", "2i", 0.3997, 0.1696, 0.4447], ["C", "2i", 0.4541, 0.3468, 0.6548], ["H", "2i", 0.0211, 0.6315, 0.4257], ["H", "2i", 0.1183, 0.9521, 0.7972], ["H", "2i", 0.1569, 0.9258, 0.1209], ["H", "2i", 0.5183, 0.1135, 0.4101], ["S", "2i", 0.28, 0.5261, 0.1513], ["S", "2i", 0.3668, 0.6675, 0.9499]], "relaxed_in": "r²SCAN+rVV10", "starting_structure": "a measured one from the Crystallography Open Database"}, "ground_state": {"method": "r²SCAN+rVV10", "program": "our DFT code", "energy_above_hull_meV_per_atom": 177, "magnetic_order": "none"}, "run_times": {"this_property": ["Our DFT code, r²SCAN+rVV10 single point with Bader charges (24 atoms, 150 k-points): 14 s on 16 vCPUs (AMD EPYC)."]}}